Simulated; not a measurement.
{"material": "P6₃/mmc C(0001) on Cmcm CrB(010)", "family": "joints between two conductors", "design": {"substrate": "CrB", "film": "C P6_3/mmc", "fit": 1}, "method": "One abrupt interface between two stoichiometric slabs in vacuum, at 0 K, with the film strained to the substrate. Indices are on the axes of each space group's standard setting. Each crystal was relaxed beforehand in r²SCAN+rVV10 in VASP. The learned potential PET-MAD ranked its faces and endings, and with D3 chose the arrangement, and but for magnetic metals and some other magnets set the film's thinning and inner displacements and each slab's far face, which DFT holds as they are. r²SCAN+rVV10 in our DFT code (PAW, 480 eV, dipole correction) relaxed up to 6 Å on each side of the interface, and the same atoms of each slab alone, for up to three pairs of endings. The values are those of the pair with the highest work of separation less the cost of its two cuts, which is the potential's less what the bare slabs gain in DFT.", "check_against_measurements": {"summary": "The works were compared with published values for 30 pairs. The 6 pairs of solid elements, whose values rest on estimated surface energies, were 0.27 J/m² off (root mean square), but the 24 of a metal on a carbide, nitride or boride, mostly measured as liquid drops and then raised by 28% (the median by which the solid metals' calculated surface energies exceed their liquids' measured surface tensions), were 1.3 J/m² too high on average, and their differences hardly beat predicting none (1.15 against 1.26 J/m²). The work functions of 41 faces, nearly all of elements, were 0.31 eV off, and 0.11 eV too low on average. Works between other compounds, and the distance, are unchecked. About a fifth of the library was added after this comparison: most of its magnets, ordered alloys and semimetals, every crystal of over 24 atoms, and those with Pr, Nd or a noble gas.", "properties": {"work of separation": {"bar": "missed, with an error in a change of 1.18 J/m², against a bar of 0.45 and 1.44 for predicting no change", "least_change_taken_as_resolved": "1.45 J/m²"}, "contact potential": {"bar": "missed, with an error in a change of 0.41 eV, against a bar of 0.30 and 0.82 for predicting no change", "least_change_taken_as_resolved": "0.45 eV"}}}, "warnings": ["Nothing tests how far the two crystals would react in time, or whether this interface could be grown. Other faces, endings or oxygen contents can give very different values."], "caution": "Some of these results are doubtful; see the notes after them.", "substrate": {"formula": "CrB", "space_group": "Cmcm", "lattice_lengths_A": [2.905, 7.79, 2.899], "face": "(010)", "cells_in_the_ending": 1, "outer_planes_before_relaxing": "Cr, B at 0.6 Å, B at 1.6 Å, Cr at 2.3 Å", "on_the_relaxed_bare_face": "each element's outermost atom lies at a depth of 0.0 Å for Cr and 0.4 Å for B", "bare_work_function_eV": 4.26}, "film": {"formula": "C", "space_group": "P6_3/mmc", "lattice_lengths_A": [2.456, 2.456, 6.64], "face": "(0001)", "cells_in_the_ending": 1, "outer_planes_before_relaxing": "C₂, C₂ at 3.3 Å", "note": "The lattice lengths are the unstrained crystal's, and the bare levels the strained film's.", "bare_work_function_eV": 4.11}, "fit": "5 cells of C(0001) on 3 of CrB(010), with [1-100] along [101], in 25.3 Å² and 76 atoms; the film is strained by +0.2% and −3.5% in the plane and −0.1% along its normal", "values": {"work_of_separation_J_per_m2": 1.16, "shortest_distance_across_A": 2.21, "contact_potential_eV": -0.15}, "standard_errors": {"contact_potential_eV": 0.16}, "definitions": {"work_of_separation_J_per_m2": "The energy to part the interface into two relaxed slabs, with the film still strained.", "shortest_distance_across_A": "The shortest distance between an atom of the substrate and one of the film.", "contact_potential_eV": "The film's work function less the substrate's, on the bare faces that join.", "standard_errors": "Rough allowances for tied endings, a field in a slab, charge in r²SCAN's bands or a semimetal's gap on the k-mesh. They aren't statistical, and leave out the method's own error."}, "search": ["the learned potential PET-MAD, with D3's dispersion, relaxed 32 placings of 2 pairs of endings, and has a work of separation of 1.26 J/m² for this one", "CrB ends, before relaxing and in one cell of its face, in Cr, B at 0.6 Å, B at 1.6 Å, Cr at 2.3 Å", "C ends, before relaxing and in one cell of its face, in C₂, C₂ at 3.3 Å"], "other_endings": ["in the same DFT with CrB ending in B, Cr at 0.6 Å, Cr at 2.3 Å, B at 2.9 Å, which ranks 0.53 J/m² behind: contact potential −0.90 eV and work of separation 0.45 J/m², with a bare work function of 5.01 eV for CrB and C–B nearest across (its joined cell's furthest atom, of C, moved 1.08 Å)"], "bonding": "shortest distance across 2.21 Å (C–Cr, the film's atom first); contacts within 1.17 times their covalent radii and 0.7 Å of both atoms' shortest: C–Cr 23.8 per nm² at 2.21–2.43 Å", "structure": {"cell_A": [[2.899, 2.905, 0.0], [-5.797, 2.905, 0.0], [0.0, 0.0, 35.84]], "symbols": "Cr B B Cr Cr B B Cr Cr B B Cr Cr B B Cr Cr B B Cr Cr B B Cr Cr B B Cr Cr B B Cr Cr B B Cr C C C C C C C C C C C C C C C C C C C C C C C C C C C C C C C C C C C C C C C C", "substrate_atoms": 36, "positions_from_the_learned_potential_A": [[-3.62, 2.9, 6.67], [-2.17, 4.35, 7.1], [-0.72, 4.36, 8.18], [-2.17, 2.91, 8.83], [-0.72, 4.36, 10.43], [-2.17, 2.9, 11.06], [-0.72, 2.9, 12.07], [-2.17, 4.36, 12.69], [-3.63, 2.92, 14.3], [-2.17, 4.37, 14.93], [-0.72, 4.36, 15.89], [-2.17, 2.91, 16.52], [2.17, 2.9, 6.67], [0.73, 1.45, 7.1], [-3.62, 4.36, 8.18], [-5.07, 2.91, 8.83], [-3.62, 4.36, 10.43], [-5.07, 2.9, 11.06], [-3.62, 2.9, 12.07], [0.73, 1.45, 12.69], [2.17, 2.91, 14.31], [0.72, 1.45, 14.96], [-3.63, 4.37, 15.92], [-5.04, 2.88, 16.62], [-0.73, 2.9, 6.67], [-2.17, 1.45, 7.1], [-0.72, 1.45, 8.18], [0.73, 2.91, 8.83], [-0.72, 1.45, 10.43], [0.72, 2.9, 11.06], [2.17, 2.9, 12.07], [-2.17, 1.45, 12.69], [-0.72, 2.9, 14.3], [-2.17, 1.44, 14.93], [-0.72, 1.44, 15.92], [0.69, 2.92, 16.61], [-3.72, 3.09, 29.17], [-2.74, 4.07, 29.17], [-3.73, 3.07, 25.62], [-4.12, 4.42, 25.62], [-3.76, 3.04, 22.16], [-2.79, 4.01, 22.16], [-3.95, 2.88, 18.69], [-4.33, 4.22, 18.88], [0.34, 1.93, 29.17], [1.31, 2.91, 29.17], [0.33, 1.91, 25.62], [-0.07, 3.26, 25.62], [0.3, 1.88, 22.17], [1.27, 2.85, 22.17], [0.12, 1.71, 18.87], [-0.26, 3.04, 18.71], [-3.14, 5.42, 29.17], [-5.06, 3.49, 29.17], [-3.15, 5.4, 25.62], [-0.65, 0.94, 25.62], [-3.18, 5.36, 22.17], [-5.11, 3.43, 22.16], [-3.36, 5.2, 18.87], [-0.85, 0.73, 18.88], [-1.4, 3.67, 29.17], [-3.32, 1.74, 29.17], [-1.41, 3.65, 25.62], [-1.81, 5.0, 25.62], [-1.44, 3.62, 22.15], [-3.37, 1.69, 22.16], [-1.62, 3.44, 18.64], [-2.02, 4.81, 18.7], [-1.98, 1.35, 29.17], [-1.0, 2.33, 29.17], [-1.99, 1.33, 25.62], [-2.39, 2.68, 25.62], [-2.02, 1.29, 22.16], [-1.05, 2.27, 22.16], [-2.19, 1.11, 18.7], [-2.59, 2.48, 18.64]], "relaxed_positions_A": [[-3.62, 2.9, 6.67], [-2.17, 4.35, 7.1], [-0.72, 4.36, 8.18], [-2.17, 2.91, 8.83], [-0.72, 4.36, 10.43], [-2.17, 2.9, 11.06], [-0.72, 2.9, 12.07], [-2.17, 4.36, 12.7], [-3.63, 2.91, 14.32], [-2.18, 4.36, 14.97], [-0.72, 4.36, 15.93], [-2.17, 2.9, 16.54], [2.17, 2.9, 6.67], [0.73, 1.45, 7.1], [-3.62, 4.36, 8.18], [-5.07, 2.91, 8.83], [-3.62, 4.36, 10.43], [-5.07, 2.9, 11.06], [-3.62, 2.9, 12.07], [0.72, 1.45, 12.7], [2.17, 2.91, 14.31], [0.73, 1.45, 14.97], [-3.63, 4.38, 15.97], [-5.05, 2.88, 16.55], [-0.73, 2.9, 6.67], [-2.17, 1.45, 7.1], [-0.72, 1.45, 8.18], [0.73, 2.91, 8.83], [-0.72, 1.45, 10.43], [0.72, 2.9, 11.06], [2.17, 2.9, 12.07], [-2.17, 1.45, 12.7], [-0.72, 2.9, 14.32], [-2.16, 1.45, 14.97], [-0.71, 1.44, 15.97], [0.71, 2.93, 16.55], [-3.82, 2.99, 29.08], [-2.85, 3.96, 29.08], [-3.84, 2.97, 25.53], [-4.23, 4.32, 25.53], [-3.74, 3.06, 22.18], [-2.77, 4.04, 22.18], [-4.01, 2.84, 18.74], [-4.38, 4.17, 19.02], [0.23, 1.83, 29.08], [1.21, 2.8, 29.08], [0.22, 1.81, 25.53], [-0.17, 3.16, 25.53], [0.32, 1.9, 22.19], [1.29, 2.87, 22.18], [0.06, 1.65, 19.02], [-0.31, 2.98, 18.74], [-3.24, 5.31, 29.08], [-5.17, 3.38, 29.08], [-3.26, 5.29, 25.53], [-0.75, 0.83, 25.53], [-3.16, 5.39, 22.18], [-5.09, 3.46, 22.18], [-3.42, 5.14, 19.01], [-0.9, 0.68, 19.01], [-1.51, 3.57, 29.08], [-3.43, 1.64, 29.08], [-1.52, 3.55, 25.53], [-1.91, 4.9, 25.53], [-1.42, 3.64, 22.17], [-3.35, 1.71, 22.17], [-1.67, 3.4, 18.64], [-2.08, 4.76, 18.74], [-2.09, 1.25, 29.08], [-1.11, 2.22, 29.08], [-2.1, 1.23, 25.53], [-2.49, 2.58, 25.53], [-2.0, 1.32, 22.18], [-1.03, 2.29, 22.18], [-2.24, 1.06, 18.74], [-2.65, 2.42, 18.65]], "largest_force_eV_per_A": 0.028}, "notes_on_the_results": {"warnings": ["C has few states at its Fermi level, which its faces, strain or doping can therefore move, and it's calculated without spin–orbit coupling. On this k-mesh its slab shows a gap of 0.33 eV, within which that level is unsure, and the standard errors allow half of it."]}, "run_times": ["structure search with the learned potential PET-MAD and D3 (76 atoms): 162 s on 16 vCPUs (Intel Xeon).", "r²SCAN+rVV10 relaxation of a slab in our DFT code, 5 runs (36 to 76 atoms): 36 to 835 s each on 16 vCPUs (AMD EPYC, Intel Xeon).", "r²SCAN+rVV10 single point of a slab in our DFT code, 5 runs (36 to 76 atoms): 65 to 238 s each on 16 vCPUs (AMD EPYC, Intel Xeon)."]}